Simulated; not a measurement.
{"formula": "AgBi(IO3)4", "space_group": "Cc", "property": "relaxed structure and formation energy", "method": {"name": "r²SCAN+rVV10", "program": "dft", "known_error": "On layered crystals in our tests, it missed measured formation enthalpies by 0.08 eV per atom and volumes by 1.9% on average. Its competing phases and elements may have used any of our builds. Put on one zero, their energies agreed within 0.13 meV per atom in nine of ten, but about one magnetic run in fifty ended in another state."}, "notes": ["A learned potential took the relaxation's first steps, and DFT finished it. No distortion of lower symmetry was looked for, except any that an order of spins or orbitals brings, so the crystal may be unstable against one.", "The values with spin–orbit coupling rest on a further run, with no atom moved. All the others leave it out. In our tests on four compounds of Pb, formation energies lay 0.12 eV per atom below measured enthalpies on average without the coupling, and 0.03 below with it.", "The hull is built from a list of measured and predicted phases of these elements, in the same method. Most of those were relaxed by a learned potential and then loosely by DFT, which in a few left the potential's cell as it was.", "In our tests the cohesive energies of 22 transition metals missed by 0.4 eV per atom on average, and a compound carries its elements' errors in proportion.", "Without spin–orbit coupling, which lowers free atoms of Tl, Pb, Bi and Po, the cohesive energy is too high.", "A label such as Ag1 counts that element's sites, in the structure's order.", "Our list of phases has no other structure of this formula, so none was compared.", "r²SCAN+rVV10 puts Cu's and Ag's filled d levels too high, so such a compound's gap is typically 0.8 to 1.5 eV too narrow, and can close.", "With spin–orbit coupling a gap in r²SCAN+rVV10 is usually too narrow, so it needn't be nearer the real one than the gap without."], "caution": "Some of these results are doubtful; see the notes after them.", "structure": {"cell": {"a": 31.403, "b": 5.536, "c": 12.727, "beta": 90.45}, "sites": [["Ag", "4a", 0.0009, 0.208, -0.0019], ["Ag", "4a", 0.0731, 0.2627, 0.4135], ["Bi", "4a", 0.1163, 0.2848, 0.1171], ["Bi", "4a", 0.4107, 0.1911, 0.1175], ["I", "4a", 0.0298, 0.2471, 0.6617], ["I", "4a", 0.1359, 0.199, 0.827], ["I", "4a", 0.1937, 0.2446, 0.5238], ["I", "4a", 0.2325, 0.3078, 0.254], ["I", "4a", 0.2932, 0.1843, 0.9876], ["I", "4a", 0.3323, 0.2592, 0.7189], ["I", "4a", 0.3914, 0.296, 0.4105], ["I", "4a", 0.4719, 0.2058, 0.8203], ["O", "4a", 0.0093, 0.0449, 0.3126], ["O", "4a", 0.0117, 0.4926, 0.8667], ["O", "4a", 0.0524, 0.4727, 0.5708], ["O", "4a", 0.0582, 0.0085, 0.105], ["O", "4a", 0.0991, 0.39, 0.75], ["O", "4a", 0.1023, 0.1668, 0.9424], ["O", "4a", 0.1169, 0.096, 0.2826], ["O", "4a", 0.1475, 0.435, 0.4885], ["O", "4a", 0.1666, 0.0537, 0.6199], ["O", "4a", 0.1853, 0.443, 0.1922], ["O", "4a", 0.1907, 0.0424, 0.4111], ["O", "4a", 0.2336, 0.4913, 0.3716], ["O", "4a", 0.2563, 0.0176, 0.0698], ["O", "4a", 0.2714, 0.4664, 0.1748], ["O", "4a", 0.2908, 0.0042, 0.8692], ["O", "4a", 0.3359, 0.4477, 0.8361], ["O", "4a", 0.3418, 0.0531, 0.0439], ["O", "4a", 0.3602, 0.4503, 0.6256], ["O", "4a", 0.3772, 0.0585, 0.7526], ["O", "4a", 0.4118, 0.4263, 0.9661], ["O", "4a", 0.4243, 0.333, 0.294], ["O", "4a", 0.4284, 0.092, 0.4809], ["O", "4a", 0.4694, 0.1066, 0.6828], ["O", "4a", 0.4819, 0.3322, 0.0835]], "relaxed_in": "r²SCAN+rVV10", "before_relaxation": {"source": "a calculated one from the Materials Project", "space_group": "Cc", "cell": {"a": 32.152, "b": 5.689, "c": 12.881, "beta": 90.61}, "sites": [["Ag", "4a", 0, 0.2101, 0], ["Ag", "4a", 0.0728, 0.2653, 0.4128], ["Bi", "4a", 0.117, 0.2849, 0.1188], ["Bi", "4a", 0.4099, 0.1836, 0.1178], ["I", "4a", 0.0305, 0.2443, 0.6588], ["I", "4a", 0.1351, 0.199, 0.8269], ["I", "4a", 0.1926, 0.2382, 0.5256], ["I", "4a", 0.2317, 0.3156, 0.2571], ["I", "4a", 0.2937, 0.1775, 0.9854], ["I", "4a", 0.3326, 0.2671, 0.7159], ["I", "4a", 0.3914, 0.3012, 0.4123], ["I", "4a", 0.4722, 0.2001, 0.8205], ["O", "4a", 0.0082, 0.052, 0.311], ["O", "4a", 0.0117, 0.4899, 0.8664], ["O", "4a", 0.0529, 0.4757, 0.5727], ["O", "4a", 0.0588, 0.0024, 0.0988], ["O", "4a", 0.0999, 0.3967, 0.7516], ["O", "4a", 0.1033, 0.1739, 0.9438], ["O", "4a", 0.1142, 0.0869, 0.2824], ["O", "4a", 0.1477, 0.4352, 0.4954], ["O", "4a", 0.1668, 0.0462, 0.6215], ["O", "4a", 0.184, 0.441, 0.1962], ["O", "4a", 0.1887, 0.0483, 0.4104], ["O", "4a", 0.2325, 0.4893, 0.3765], ["O", "4a", 0.2575, 0.0152, 0.068], ["O", "4a", 0.2688, 0.4774, 0.1775], ["O", "4a", 0.2909, 0.0051, 0.8662], ["O", "4a", 0.3375, 0.441, 0.836], ["O", "4a", 0.3421, 0.0509, 0.0415], ["O", "4a", 0.3585, 0.4619, 0.623], ["O", "4a", 0.3768, 0.0637, 0.7438], ["O", "4a", 0.4135, 0.431, 0.9671], ["O", "4a", 0.4228, 0.3232, 0.2942], ["O", "4a", 0.4267, 0.092, 0.4827], ["O", "4a", 0.4679, 0.0998, 0.6839], ["O", "4a", 0.4825, 0.3276, 0.0831]]}}, "values": {"formation_energy_eV_per_atom": -0.525, "energy_above_hull_meV_per_atom": 3, "cohesive_energy_eV_per_atom": 3.07, "band_gap_eV": 2.62, "gap_is_direct": true, "least_direct_gap_eV": 2.62, "density_g_per_cm3": 6.1, "volume_Å3_per_atom": 15.36, "magnetic_order": "none", "formation_energy_with_spin_orbit_eV_per_atom": -0.48, "band_gap_with_spin_orbit_eV": 2.22, "least_direct_gap_with_spin_orbit_eV": 2.22, "dimensions_of_bonding": 2, "is_polar": true, "nearest_neighbours_Å": {"I–O": 1.81, "Ag–O": 2.32, "Bi–O": 2.33}, "neighbours": {"Ag1": "7 O at 2.32 to 2.76 Å [2 more O at 3.23 to 3.28 Å]", "Ag2": "8 O at 2.36 to 2.95 Å [1 more O at 3.31 Å]", "Bi1 and Bi2": "8 O at 2.33 to 2.60 Å", "I1, I3, I4, I5, I6 and I8": "3 O at 1.81 to 1.85 Å [IO₃ trigonal pyramid]", "I2 and I7": "4 O (3 at 1.81 to 1.85 and 1 at 2.42 to 2.43 Å) [IO₃ trigonal pyramid]", "O1": "1 I at 1.81 Å and 2 Ag at 2.66 and 2.76 Å", "O2": "1 I at 1.81 Å and 2 Ag at 2.32 and 2.43 Å", "O3": "1 I at 1.85 Å, 2 Ag at 2.41 and 2.56 Å and 1 Bi at 2.48 Å", "O4": "1 I at 1.82 Å, 1 Bi at 2.38 Å and 2 Ag at 2.51 and 2.90 Å", "O5, O8 and O23": "1 I at 1.84 Å, 1 Bi at 2.46 to 2.60 Å and 1 Ag at 2.69 to 2.95 Å", "O6, O7, O22 and O24": "1 I at 1.82 to 1.85 Å, 1 Bi at 2.35 to 2.41 Å and 1 Ag at 2.36 to 2.57 Å", "O9, O10, O17, O18, O19, O20 and O21": "1 I at 1.81 to 1.84 Å and 1 Bi at 2.33 to 2.54 Å (I–O–Bi 121 to 142°)", "O11 and O16": "2 I (1 at 1.82 and 1 at 2.42 to 2.43 Å) (134 to 136° apart)", "O12, O13, O14 and O15": "1 I at 1.81 to 1.82 Å"}, "shortest_distances_of_other_pairs_Å": {"Ag–Ag": 3.62, "Ag–Bi": 3.84}, "lowest_mixture_of_other_formulas": [{"formula": "Bi(IO3)3", "space_group": "P2_1/c", "share_of_atoms": 0.722, "formation_energy_eV_per_atom": -0.589, "structure_is_from": "the Materials Project"}, {"formula": "AgIO3", "space_group": "Pbca", "share_of_atoms": 0.278, "formation_energy_eV_per_atom": -0.369, "structure_is_from": "the Materials Project"}], "energy_above_that_mixture_meV_per_atom": 3}, "notes_on_the_results": {"notes": ["Through its 7 O, Ag1 shares edges with 2 Ag, 2 Bi and 1 I, and corners with 1 Bi and 5 I. Through its 8 O, Ag2 shares edges with 2 Ag, 3 Bi and 3 I, and corners with 2 I. Through its 8 O, Bi1 shares edges with 4 Ag, and corners with 8 I. Through its 8 O, Bi2 shares an edge with 1 Ag, and corners with 1 Ag and 8 I. Through its 3 to 4 O, each I shares edges with 0 to 2 Ag, and corners with 0 to 3 Ag, 1 to 3 Bi and 0 to 1 I (I–O–I 134 to 136°).", "The strongest bonds, judged by their lengths, form layers, and the shortest contact between those is I–O at 2.50 Å.", "The formation energy is relative to fcc Ag, rhombohedral Bi, solid I₂ and O₂ molecules.", "The relaxed crystal is itself among the listed phases, one from the Materials Project, and the Materials Project or the COD lists a sample in its space group.", "No moments survive from a start with parallel spins.", "The band gap is direct, at the zone-boundary point k = (0, 0, 0.5). The valence bands are as high at a point near k = (0.5, 0.1, −0.06), to within 0.01 eV. Here k is in the reciprocal axes of the conventional cell.", "Its band edges weren't searched for again with spin–orbit coupling, so its gap with that may be too wide."]}, "run_times": {"relaxation_and_ground_state": ["The learned potential PET-MAD, first guess at the structure, which DFT may not use (72 atoms): 23 s on 4 vCPUs (Intel Xeon).", "r²SCAN+rVV10 single point, 2 runs (72 atoms, 10 k-points): 31 s and 2.0 min (spin-polarised) on 16 vCPUs (Intel Xeon).", "r²SCAN+rVV10 relaxation, 2 runs (72 atoms): 99 s (40 k-points, 2 steps) and 4.2 min (10 k-points, 11 steps) on 16 vCPUs (Intel Xeon).", "r²SCAN+rVV10 single point with band energies, 3 runs (72 atoms, 10 k-points): from 85 s (bands at 10 k-points) to 2.8 min (bands at 31 k-points) on 16 vCPUs (Intel Xeon), summing to 6.2 min.", "r²SCAN+rVV10+SOC single point with band energies (72 atoms, 10 k-points, bands at 11 k-points): 8.7 min on 16 vCPUs (Intel Xeon).", "Together these used 6.2 vCPU-hours."]}}